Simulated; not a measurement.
{"fragment": "HCOO", "formula": "CHO2", "covered_by": "acac*, 3 in the cell, or 1.8 a nm²", "abbreviations": {"acac": "acetylacetonate, C5H7O2"}, "face": "Mo(321)", "about": "Part of a network of reactions for the thermal atomic layer deposition of Mo on itself. The slab was cut from the crystal at rev-vdW-DF2's lattice (a = 3.149 Å), and is 8.2 Å thick, with its lowest 45% of atoms held. It has narrow (110) terraces, between close-packed steps. In rev-vdW-DF2's tests of this slab with Cl, CO and an adatom, a finer k-mesh than the energies' moved an energy of adsorption by up to 0.02 eV (0.9%), a wider cell (where the site was the same) by 0.010 eV (0.5%), and more held layers by 0.007 eV (0.4%), where the percentages are of those energies' mean size.", "method": "Plane-wave PAW DFT in our DFT code. rev-vdW-DF2 made the structures and vibrations, from starts that learned potentials proposed, and r²SCAN+rVV10, optB88-vdW and RPBE are single points on those structures. optB88-vdW is close kin to rev-vdW-DF2, so their agreement shows little. RPBE has no dispersion, so it binds large fragments too weakly, to the slab and to each other. A star marks what is adsorbed. Energies are electronic, with no zero-point energy unless they say so. PET-MAD ran with D3 dispersion. The slab is Mo99, with its lowest 45 atoms held, in a cell of 1.67 nm² by 27.5 Å, with a dipole correction. Its k-mesh is 2×2 shifted for structures and 2×2 shifted for energies, which are extrapolated from a Gaussian smearing of 0.2 eV. Each energy had a search for lower electronic states. rev-vdW-DF2's also tested for a magnet, and the other methods have spin only where it found one. In a bond or a structure the slab's atoms are marked (s) and the layer's (l), and z is from the slab's highest atom under the layer alone. Atoms count as bonded within 1.22 times the sum of their covalent radii plus 0.1 Å, and hollows of different stacking aren't told apart. Wavenumbers are with the slab held still, so by the reduced mass the stretch of a bond to one of its atoms is too low, by up to about half where that atom is much the lighter. The layer is held still too, so the stretch of a heavy atom's bond to one of its light atoms can be several times too low. The layer's copies are spectators, and whatever the equation names is added to them. Every structure has that same count, which stay whole on the slab but are arranged anew, and its energy is taken against the layer alone, as its own search arranged it, which needn't be the lowest way. What is added can squeeze the spectators into the rest of a small cell, which can cost more than on a wide face at this coverage. Only a metal atom that is added, bare or in a complex, may bond to spectators, and not if one of its ligands is their like. Any other bond to one counts as another species, and so as another step. Whether such a layer would form, or last at a process's temperature, isn't tested here.", "the_layer_alone_in_rev-vdW-DF2": {"copies_by_their_bonds": {"C to 1 Mo; C to 2 Mo (×2); O to 2 Mo (×2)": 2, "O to 2 Mo (×2)": 1}}, "known_errors": ["Against 9 binding energies of H, O and small molecules on Ru, Rh and Ir, derived from measurements, the mean absolute error was 0.33 eV (29% of the mean size) in rev-vdW-DF2, 0.49 (43%) in r²SCAN+rVV10, 0.33 (29%) in optB88-vdW and 0.29 (25%) in RPBE. In rev-vdW-DF2, all of them were too strong. RPBE's error is mostly that of NH₃ and two alkanes, which it binds too weakly or not at all. In rev-vdW-DF2, 7 differences between them of over 0.2 eV (0.61 on average) were 25% off, and 100% had the right sign. So rev-vdW-DF2 missed our pass mark (0.2 eV and 25%, with differences under 50% off and 85% right in sign). Trends between faces are barely tested. No measured case had a halogen, a precursor or a large ligand, or was on Mo or a compound.", "That check is of clean faces. Among spectators only two values were checked, water's binding among O on Ru and CO's barrier to burning among O on Rh (with 0.44 of a layer, against the measured 0.5), and the mean absolute error was 0.18 eV (20% of the mean size) in rev-vdW-DF2, 0.33 (37%) in r²SCAN+rVV10, 0.18 (21%) in optB88-vdW and 0.27 (30%) in RPBE. These are too few for a pass.", "A lower arrangement may exist. A fragment that is no step's reactant has seldom had such a start.", "Of 161 random states and tops on covered faces, a search twice as long from another seed found one lower by over 0.1 eV for 29 (18%), by 1.12 eV at most, and only a higher one for 25. It found one for 1 of the 2 that had none.", "In 14 random cases with no spin in the narrower cells, VASP's r²SCAN+rVV10 gave the saddles' heights over their two ends within 0.008 eV of this program's on average (1.0% of their mean size), and 0.04 eV at worst."], "search": "The learned potential PET-MAD relaxed 65 starts, and then 32 changes to the lowest. Another learned potential relaxed the lowest again. DFT relaxed 4 of the proposed structures.", "reaction": "2 H2O(g) + CH4(g) → HCOO* + 3.5 H2(g)", "its_energy_eV": {"covered": {"rev-vdW-DF2": -0.48, "r²SCAN+rVV10": -0.51, "optB88-vdW": -0.6, "RPBE": 0.8, "range": "1.40 eV, 234% of their mean size (0.12 eV without RPBE)", "signs": "differ, but only by RPBE's"}, "clean": {"rev-vdW-DF2": -0.43, "r²SCAN+rVV10": -0.39, "optB88-vdW": -0.59, "RPBE": 0.28}}, "rise_from_the_clean_face_eV": {"rev-vdW-DF2": -0.05, "r²SCAN+rVV10": -0.12, "optB88-vdW": -0.01, "RPBE": 0.53, "range": "0.65 eV, 366% of their mean size (0.11 eV without RPBE)", "signs": "differ, but only by RPBE's"}, "in_rev-vdW-DF2": {"bonded": "O to 2 Mo (×2); C to 2 Mo", "bonded_on_the_clean_face": "O to 1 Mo (×2)", "bonds_to_the_slab_Å": {"O1–Mo(s)": [2.17, 2.17], "C2–Mo(s)": [2.31, 2.46], "O4–Mo(s)": [2.15, 2.23]}, "own_bonds_Å": {"O1–C2": 1.39, "C2–H3": 1.1, "C2–O4": 1.38}, "bader_charge_e": -1.37, "bader_charges_e": {"O1": -1.11, "C2": 0.79, "H3": 0.05, "O4": -1.11}, "work_function_eV": {"the_layer_alone": 3.55, "with_it": 3.58}, "wavenumbers_cm-1": "153 214 243 339 381 465 571 805 1015 1062 1281 2978", "to_the_nearest_spectators_Å": ["O4–H(l) 2.80", "H3–H(l) 3.12", "O4–H(l) 3.19"], "structure_Å": "O1 0.00 0.00 1.44; C2 0.38 -1.32 1.30; H3 0.12 -1.95 2.17; O4 1.65 -1.58 0.83; Mo(s) -1.48 -0.48 -0.06; Mo(s) 0.94 1.12 -0.16; Mo(s) 0.45 -2.15 -0.85; Mo(s) 2.82 -0.70 -0.84; H(l) 3.85 -2.25 2.43; H(l) -2.31 -3.90 2.12; H(l) 3.32 0.58 2.48"}, "notes": ["Some of the clean face's values are from a cell of another width."], "run_times": ["a search for a fragment's layers with the learned potential PET-MAD (225 atoms): 10,186 s on 16 vCPUs (AMD EPYC).", "anneals by molecular dynamics, and relaxations with a learned potential, and not DFT (141 atoms): 88 s on one shared H100.", "relaxations with a learned potential, and not DFT, 2 runs (141 to 145 atoms): 1 to 3 s each on one shared H100.", "rev-vdW-DF2 relaxation of a slab in our DFT code, 8 runs (141 to 145 atoms): 270 to 984 s each on 16 vCPUs (AMD EPYC, Intel Xeon).", "rev-vdW-DF2 single point on a slab in our DFT code, with a search for lower electronic states, 5 runs (141 to 145 atoms): 96 to 854 s each on 16 vCPUs (AMD EPYC, Intel Xeon).", "a search for a fragment's poses with the learned potential PET-MAD (103 atoms): 453 s on 16 vCPUs (AMD EPYC).", "a search for a fragment's poses among spectators with the learned potential PET-MAD (145 atoms): 690 s on 16 vCPUs (AMD EPYC).", "r²SCAN+rVV10 single point on a slab in our DFT code, with a search for lower electronic states, 2 runs (141 to 145 atoms): 347 to 743 s each on 16 vCPUs (AMD EPYC, Intel Xeon).", "optB88-vdW single point on a slab in our DFT code, with a search for lower electronic states, 2 runs (141 to 145 atoms): 198 to 267 s each on 16 vCPUs (AMD EPYC, Intel Xeon).", "RPBE single point on a slab in our DFT code, with a search for lower electronic states, 2 runs (141 to 145 atoms): 74 to 156 s each on 16 vCPUs (AMD EPYC, Intel Xeon).", "rev-vdW-DF2 force constants of an adsorbate by finite differences in our DFT code (145 atoms): 1,453 s on 16 vCPUs (Intel Xeon)."]}